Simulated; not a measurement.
{"material": "amorphous Ga₁O₀.₉₁N₀.₃₉ on GaN", "family": "amorphous insulators on GaN and silicon carbide", "design": {"channel": "GaN", "host": "Ga", "guest": null, "share": 0.2, "nitrogen": 0.3}, "what": "one cell of amorphous Ga₁O₀.₉₁N₀.₃₉", "formula": "Ga56N22O51", "method": "Quenched from the melt with the learned potential PET-MAD, which also gave the vibrations, and relaxed with its cell in r²SCAN (our DFT code). The gap with vibrations is from one snapshot, so its difference from the gap at rest is noisy. A gap is at Γ. It passes over one filled level for every 20 anions, and up to as many empty ones that are spread over fewer than ten atoms. The optical permittivity is from r²SCAN in VASP.", "check_against_measurements": {"summary": "Barriers for holes were compared with 18 photoemission values from three groups, mostly of simple oxides on GaN. A change of insulator within one group's values was 0.63 eV off, against 1.03 eV for predicting no change, but among the metal oxides alone it was hardly better than predicting no change. Barriers for electrons failed the same check (1.6 eV off, no better than no change), and oxynitrides, the interface's own dipole and the other properties are unchecked.", "properties": {"barrier for holes": {"bar": "missed, with an error in a change of 0.63 eV, where 0.5 was allowed and predicting no change gives 1.03", "least_change_taken_as_resolved": "0.65 eV"}}, "failed": {"barrier for electrons": "an error in a change of 1.63 eV, against a bar of 0.50 and 1.60 for predicting no change"}}, "known_limit": "Against 12 measured cases on GaN and SiC, ten of this method's conduction edges were within about 0.8 eV, as often high as low. MgO's was about 3 eV too low, and that of an oxide of Al and Ti 1.5 eV too high. So a change in the barrier for electrons between insulators was no better than predicting none.", "caveats": ["By our own rule, a cell is partly crystallised if its cations' strongest Bragg peak is over half a perfect crystal's. Glassy ones have 0.15 to 0.4 of it, and some lie between.", "The hybrid's gaps of these glasses can miss those of real films by about 2 eV either way. Silica's is 9.9 eV against a measured 8.9 (Afanas'ev and Stesmans, 2000), and MgO's barriers on GaN are 2.3 eV for holes and 0.1 for electrons, against a measured 1.2 and 2.8 (Supardan and colleagues, 2019)."], "quench_ps": 14.4, "partly_crystallised": false, "density_g_cm3": 5.161, "optical_permittivity_zz": 4.089, "gap_ev": {"r2scan": 1.808, "hse06": 2.746, "dielectric_dependent_pbe0": 3.425, "dielectric_dependent_pbe0_with_vibrations": 3.129}, "cations": {"Ga": {"anions_around": 4.179, "median_bond_angstrom": 1.905}}, "largest_force_left_ev_angstrom": 0.038, "structure_from_learned_potential": {"lattice_angstrom": [[11.756, 0.0, 0.0], [0.0, 11.756, 0.0], [0.0, 0.0, 11.756]], "sites_fractional": [["O", 0.7929, 0.4562, 0.7665], ["O", 0.1715, 0.3405, 0.0071], ["O", 0.0219, 0.7482, 0.9894], ["O", 0.8091, 0.6147, 0.5713], ["Ga", 0.6933, 0.2347, 0.0367], ["O", 0.6855, 0.1774, 0.6331], ["O", 0.0613, 0.7954, 0.2421], ["Ga", 0.1126, 0.7218, 0.1193], ["O", 0.9132, 0.9535, 0.996], ["Ga", 0.5578, 0.5915, 0.2593], ["Ga", 0.7539, 0.9033, 0.4744], ["Ga", 0.1046, 0.1199, 0.4841], ["Ga", 0.7028, 0.7452, 0.0254], ["Ga", 0.9142, 0.734, 0.5438], ["Ga", 0.8075, 0.4983, 0.0872], ["Ga", 0.5134, 0.1939, 0.6059], ["N", 0.1192, 0.2726, 0.5607], ["O", 0.3538, 0.3681, 0.4456], ["Ga", 0.8687, 0.4757, 0.6293], ["Ga", 0.769, 0.987, 0.9276], ["O", 0.2904, 0.6589, 0.4731], ["O", 0.8642, 0.8397, 0.6583], ["O", 0.5088, 0.1594, 0.765], ["N", 0.234, 0.5048, 0.626], ["Ga", 0.6955, 0.5474, 0.8434], ["Ga", 0.3969, 0.2602, 0.1186], ["O", 0.7788, 0.1032, 0.0422], ["Ga", 0.5738, 0.1238, 0.3371], ["O", 0.7956, 0.0218, 0.7725], ["O", 0.3527, 0.2322, 0.635], ["N", 0.513, 0.5745, 0.5315], ["Ga", 0.0786, 0.7656, 0.7277], ["O", 0.108, 0.5708, 0.1587], ["O", 0.0066, 0.638, 0.7784], ["Ga", 0.0492, 0.2245, 0.7063], ["Ga", 0.0725, 0.4435, 0.0667], ["O", 0.4568, 0.2196, 0.2674], ["N", 0.7765, 0.6177, 0.967], ["N", 0.9442, 0.4733, 0.9765], ["O", 0.6122, 0.5811, 0.1146], ["Ga", 0.372, 0.5986, 0.6042], ["Ga", 0.9393, 0.6295, 0.924], ["O", 0.2593, 0.1113, 0.4254], ["O", 0.2205, 0.7846, 0.8029], ["N", 0.4527, 0.6835, 0.9598], ["O", 0.0093, 0.4297, 0.716], ["Ga", 0.0069, 0.3533, 0.4736], ["O", 0.167, 0.1961, 0.8184], ["Ga", 0.566, 0.8215, 0.3051], ["N", 0.8662, 0.8008, 0.4026], ["N", 0.8589, 0.5727, 0.2237], ["O", 0.8281, 0.0366, 0.499], ["Ga", 0.3089, 0.0031, 0.9987], ["O", 0.5314, 0.2397, 0.0283], ["Ga", 0.6929, 0.3437, 0.2668], ["O", 0.3939, 0.4259, 0.0663], ["O", 0.0044, 0.2035, 0.3704], ["Ga", 0.5508, 0.974, 0.0804], ["O", 0.2405, 0.2756, 0.2355], ["N", 0.0587, 0.92, 0.7727], ["Ga", 0.0862, 0.2467, 0.225], ["Ga", 0.3253, 0.1832, 0.7852], ["Ga", 0.5022, 0.0084, 0.8192], ["O", 0.39, 0.6675, 0.7395], ["N", 0.7141, 0.2142, 0.3631], ["O", 0.3797, 0.3204, 0.8499], ["Ga", 0.9163, 0.38, 0.8491], ["Ga", 0.0449, 0.8989, 0.9334], ["O", 0.6674, 0.8114, 0.5715], ["N", 0.4055, 0.9261, 0.0934], ["Ga", 0.6446, 0.6529, 0.5691], ["Ga", 0.5002, 0.4348, 0.4597], ["O", 0.6909, 0.2584, 0.8761], ["Ga", 0.2592, 0.3495, 0.577], ["N", 0.0419, 0.1714, 0.0967], ["Ga", 0.1536, 0.8602, 0.4948], ["Ga", 0.5085, 0.7298, 0.8117], ["O", 0.2503, 0.7395, 0.048], ["Ga", 0.0043, 0.5252, 0.2765], ["Ga", 0.7273, 0.274, 0.5175], ["Ga", 0.5019, 0.5333, 0.0137], ["N", 0.3408, 0.0214, 0.8326], ["O", 0.5524, 0.8733, 0.7575], ["O", 0.2541, 0.8759, 0.3764], ["N", 0.9205, 0.2313, 0.8012], ["Ga", 0.1489, 0.1797, 0.9831], ["O", 0.6583, 0.9457, 0.3534], ["O", 0.462, 0.8622, 0.4241], ["Ga", 0.3576, 0.9843, 0.4618], ["Ga", 0.9281, 0.0734, 0.0992], ["O", 0.6459, 0.667, 0.7449], ["Ga", 0.7745, 0.1854, 0.761], ["Ga", 0.2903, 0.676, 0.8954], ["O", 0.6136, 0.0748, 0.1889], ["N", 0.0771, 0.7332, 0.5649], ["O", 0.6535, 0.6885, 0.3488], ["Ga", 0.1335, 0.5181, 0.757], ["N", 0.8836, 0.0144, 0.2475], ["Ga", 0.7361, 0.9705, 0.2101], ["N", 0.0448, 0.5041, 0.4275], ["O", 0.0131, 0.3831, 0.2049], ["N", 0.6561, 0.8486, 0.1378], ["O", 0.4876, 0.0959, 0.474], ["O", 0.0558, 0.9695, 0.435], ["O", 0.5699, 0.4619, 0.8884], ["N", 0.2101, 0.5395, 0.8929], ["O", 0.2578, 0.9389, 0.5933], ["Ga", 0.5351, 0.2959, 0.8772], ["Ga", 0.2914, 0.4145, 0.9414], ["Ga", 0.8076, 0.6844, 0.3117], ["O", 0.1546, 0.993, 0.9894], ["Ga", 0.2281, 0.9387, 0.7526], ["N", 0.7436, 0.3563, 0.1234], ["N", 0.8551, 0.3619, 0.5227], ["O", 0.5741, 0.3238, 0.5364], ["O", 0.3063, 0.1616, 0.0304], ["O", 0.6039, 0.0175, 0.9391], ["N", 0.4453, 0.711, 0.2447], ["O", 0.5802, 0.4461, 0.3205], ["O", 0.7403, 0.833, 0.8912], ["Ga", 0.8579, 0.1226, 0.3698], ["Ga", 0.3529, 0.7557, 0.3696], ["O", 0.0194, 0.0911, 0.6206], ["Ga", 0.9757, 0.8961, 0.3168], ["Ga", 0.7133, 0.8327, 0.73], ["Ga", 0.3979, 0.7679, 0.0963], ["Ga", 0.9326, 0.9829, 0.6896], ["Ga", 0.1494, 0.5885, 0.507], ["Ga", 0.3267, 0.2374, 0.3572]]}, "structure_after_r2scan": {"lattice_angstrom": [[11.78, -0.158, 0.118], [-0.158, 11.778, 0.067], [0.118, 0.067, 11.666]], "sites_fractional": [["O", 0.7956, 0.4579, 0.7687], ["O", 0.1737, 0.34, 0.0094], ["O", 0.0203, 0.7486, 0.9882], ["O", 0.8092, 0.6113, 0.5691], ["Ga", 0.6886, 0.2306, 0.0377], ["O", 0.6839, 0.1732, 0.6332], ["O", 0.0559, 0.7989, 0.2383], ["Ga", 0.1111, 0.7265, 0.1171], ["O", 0.9102, 0.9541, 0.9925], ["Ga", 0.5551, 0.5941, 0.2589], ["Ga", 0.7545, 0.9021, 0.4716], ["Ga", 0.1047, 0.1204, 0.4837], ["Ga", 0.696, 0.738, 0.0323], ["Ga", 0.9143, 0.7348, 0.5441], ["Ga", 0.8135, 0.4949, 0.0865], ["Ga", 0.5127, 0.1944, 0.6064], ["N", 0.1214, 0.2723, 0.5592], ["O", 0.3564, 0.3712, 0.4453], ["Ga", 0.8715, 0.4744, 0.6284], ["Ga", 0.7651, 0.9835, 0.9298], ["O", 0.2926, 0.6607, 0.4742], ["O", 0.8663, 0.8355, 0.6622], ["O", 0.5063, 0.1619, 0.7666], ["N", 0.2343, 0.5048, 0.627], ["Ga", 0.7002, 0.5495, 0.8461], ["Ga", 0.3927, 0.2606, 0.1202], ["O", 0.7777, 0.1023, 0.0422], ["Ga", 0.5741, 0.1284, 0.3371], ["O", 0.7934, 0.0151, 0.7711], ["O", 0.3532, 0.2344, 0.635], ["N", 0.5153, 0.5736, 0.5354], ["Ga", 0.0803, 0.7643, 0.7254], ["O", 0.1031, 0.5757, 0.1564], ["O", 0.0098, 0.6343, 0.7776], ["Ga", 0.049, 0.2241, 0.7076], ["Ga", 0.0775, 0.4477, 0.0623], ["O", 0.4578, 0.2205, 0.2684], ["N", 0.7808, 0.618, 0.97], ["N", 0.9465, 0.4716, 0.9765], ["O", 0.6091, 0.5932, 0.1106], ["Ga", 0.3728, 0.6, 0.6037], ["Ga", 0.9407, 0.6278, 0.9237], ["O", 0.26, 0.1119, 0.4254], ["O", 0.2218, 0.7819, 0.7978], ["N", 0.4509, 0.6834, 0.9594], ["O", 0.0103, 0.4266, 0.717], ["Ga", 0.01, 0.3507, 0.4736], ["O", 0.1675, 0.1967, 0.8179], ["Ga", 0.5674, 0.8224, 0.3009], ["N", 0.8654, 0.7994, 0.4025], ["N", 0.8525, 0.5591, 0.234], ["O", 0.8292, 0.0355, 0.4983], ["Ga", 0.3053, 0.0019, 0.0012], ["O", 0.5275, 0.2387, 0.029], ["Ga", 0.6966, 0.3503, 0.2682], ["O", 0.3937, 0.4264, 0.0669], ["O", 0.0062, 0.2043, 0.3707], ["Ga", 0.5489, 0.9746, 0.0819], ["O", 0.2456, 0.276, 0.2342], ["N", 0.0606, 0.917, 0.7714], ["Ga", 0.0896, 0.248, 0.2225], ["Ga", 0.3267, 0.1832, 0.7868], ["Ga", 0.5006, 0.009, 0.8203], ["O", 0.3923, 0.6661, 0.7405], ["N", 0.7168, 0.2166, 0.3617], ["O", 0.3817, 0.3225, 0.8491], ["Ga", 0.9135, 0.3772, 0.8499], ["Ga", 0.0422, 0.8992, 0.9327], ["O", 0.6694, 0.8103, 0.5739], ["N", 0.4027, 0.9252, 0.0926], ["Ga", 0.6468, 0.6518, 0.5755], ["Ga", 0.5036, 0.4359, 0.4622], ["O", 0.6901, 0.2567, 0.8753], ["Ga", 0.2604, 0.3506, 0.5784], ["N", 0.0418, 0.1721, 0.0965], ["Ga", 0.1525, 0.8617, 0.4911], ["Ga", 0.5105, 0.7307, 0.8114], ["O", 0.2496, 0.7416, 0.0443], ["Ga", 0.003, 0.5219, 0.2775], ["Ga", 0.7288, 0.2724, 0.5173], ["Ga", 0.5006, 0.5353, 0.0121], ["N", 0.3396, 0.0208, 0.8326], ["O", 0.5523, 0.8762, 0.7573], ["O", 0.2539, 0.8771, 0.3709], ["N", 0.9183, 0.2278, 0.8034], ["Ga", 0.1501, 0.1799, 0.9825], ["O", 0.6603, 0.9456, 0.3547], ["O", 0.4605, 0.8663, 0.4185], ["Ga", 0.3577, 0.9858, 0.4591], ["Ga", 0.927, 0.0733, 0.0957], ["O", 0.6477, 0.6675, 0.7481], ["Ga", 0.7732, 0.1816, 0.7604], ["Ga", 0.2903, 0.6756, 0.8929], ["O", 0.6119, 0.0758, 0.1898], ["N", 0.0765, 0.7326, 0.5625], ["O", 0.6521, 0.6903, 0.3448], ["Ga", 0.1335, 0.5168, 0.7592], ["N", 0.8829, 0.0157, 0.2466], ["Ga", 0.7346, 0.9742, 0.2095], ["N", 0.0473, 0.5033, 0.4282], ["O", 0.0187, 0.3829, 0.2044], ["N", 0.6532, 0.8517, 0.1389], ["O", 0.4873, 0.0969, 0.4754], ["O", 0.056, 0.9698, 0.4338], ["O", 0.5726, 0.4627, 0.8902], ["N", 0.2082, 0.5374, 0.8966], ["O", 0.2578, 0.9382, 0.5902], ["Ga", 0.5361, 0.2977, 0.8779], ["Ga", 0.2942, 0.4151, 0.9403], ["Ga", 0.8071, 0.6785, 0.3161], ["O", 0.1514, 0.9903, 0.9936], ["Ga", 0.2299, 0.9371, 0.7511], ["N", 0.7371, 0.3569, 0.119], ["N", 0.859, 0.3584, 0.5254], ["O", 0.5775, 0.3249, 0.5366], ["O", 0.3048, 0.16, 0.0301], ["O", 0.6026, 0.0202, 0.9384], ["N", 0.4438, 0.7101, 0.2436], ["O", 0.5806, 0.4492, 0.3188], ["O", 0.7294, 0.8307, 0.8963], ["Ga", 0.8581, 0.1239, 0.3685], ["Ga", 0.3518, 0.7591, 0.3666], ["O", 0.0191, 0.0911, 0.622], ["Ga", 0.9738, 0.8992, 0.3157], ["Ga", 0.7136, 0.8385, 0.7323], ["Ga", 0.3962, 0.7667, 0.0954], ["Ga", 0.9345, 0.9791, 0.6919], ["Ga", 0.1507, 0.5888, 0.508], ["Ga", 0.3286, 0.2402, 0.359]]}, "run_times": ["r²SCAN and HSE06 on the channel's crystal in our DFT code (4 atoms): 11 s on 16 vCPUs (Intel Xeon).", "melt, quench and vibrations of the glass with PET-MAD, 6 runs (129 atoms): 2,944 to 3,300 s each on 4 vCPUs (AMD EPYC).", "r²SCAN relaxation of the glass in our DFT code, 6 runs (129 atoms): 248 to 1,184 s each on 16 vCPUs (Intel Xeon).", "levels of the glass in our DFT code, once with HSE06 and twice with dielectric-dependent PBE0, 6 runs (129 atoms): 490 to 1,210 s each on 16 vCPUs (AMD EPYC, Intel Xeon).", "melt and quench of the insulator on the channel with PET-MAD, 10 runs (314 atoms): 1,257 to 2,028 s each on 16 vCPUs (AMD EPYC, Intel Xeon).", "r²SCAN relaxation of the stack in our DFT code, 10 runs (404 atoms): 375 to 792 s each on 16 vCPUs (AMD EPYC, Intel Xeon)."]}